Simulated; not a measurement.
{"formula": "Tl2TaBr2Cl4", "space_group": "C2/m", "property": "band gap", "method": {"name": "HSE06, without phonons or spin–orbit coupling", "program": "dft", "known_error": "In our one test on a magnet of a 4d or 5d metal HSE06's gap was about 2 eV wider than the measured one, and in 44 magnetic insulators of 3d metals it missed by 0.7 eV on average."}, "notes": ["Whether the gap is direct is judged in the zone of the magnetic cell, which is twice as large as the crystal's primitive cell and folds its bands.", "Spin–orbit coupling, which is left out, may narrow this gap.", "In our tests on 202 insulators with thallium, it took 0.15 eV off the gap in the median, and up to 1.0.", "An atomic sphere holds only a third to three quarters of a 4d or 5d ion's spin.", "The remaining notes are on the crystal's structure and ground state.", "The magnetic orders were compared without spin–orbit coupling, which is strong on Ta, and can change which is lowest.", "r²SCAN+rVV10 can choose the wrong magnetic order, or give one to a crystal that really has none."], "structure": {"cell": {"a": 12.605, "b": 6.894, "c": 6.967, "beta": 124.12}, "sites": [["Tl", "4i", 0.2459, 0, 0.7605], ["Ta", "2a", 0, 0, 0], ["Br", "4i", 0.2475, 0, 0.2747], ["Cl", "8j", 0.0116, 0.2425, 0.7666]], "relaxed_in": "r²SCAN+rVV10", "starting_structure": "a calculated one from the Alexandria database"}, "values": {"band_gap_eV": 1.18, "gap_type": "indirect", "least_direct_gap_eV": 1.41, "band_gap_with_spin_orbit_eV": null, "sizes_of_the_largest_moments_within_atomic_spheres_μB": {"Ta": 0.54}}, "ground_state": {"method": "r²SCAN+rVV10", "program": "dft", "energy_above_hull_meV_per_atom": 24, "band_gap_eV": 0.29, "band_gap_with_spin_orbit_eV": 0.24, "magnetic_order": "antiferromagnetic"}, "notes_on_the_results": {"notes": ["HSE06 with spin–orbit coupling isn't set up here for magnets. The change that the coupling makes in r²SCAN+rVV10 would leave a gap of 1.14 eV, but what it does to this partly filled shell there needn't hold in HSE06."]}, "run_times": {"this_property": ["HSE06 single point with band energies, 2 runs (18 atoms, 18 k-points, bands at 7 k-points, spin-polarised): 74 to 87 s each on 16 vCPUs (Intel Xeon)."]}}